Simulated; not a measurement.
{"formula": "Rb3Bi2ScS6", "space_group": "C2/m", "property": "effective masses", "method": {"name": "r²SCAN+rVV10 without spin–orbit coupling or phonons, as the bare bands' conductivity masses, averaged over each edge's carriers at 300 K", "program": "The DFT code and BoltzTraP2 26.3.1", "known_error": "Without spin–orbit coupling, masses in compounds of Tl, Pb, Bi, Po or At can be far off, and in our tests on two lead chalcogenides were about four times the measured ones or more."}, "notes": ["A carrier's mass is the harmonic mean over directions.", "The distance to the next band is the least at one k-point, among the states within 0.1 eV of the edge.", "Spin–orbit coupling on its heavy atoms can change the masses markedly.", "Coordinates of k are in the reciprocal axes of the conventional cell.", "The remaining notes are on the crystal's structure and ground state.", "Without spin–orbit coupling, the gap in r²SCAN+rVV10 of a compound of Pb, Bi or Po can be far wider than the real one, as it is in PbTe and Bi₂Te₃.", "With spin–orbit coupling a gap in r²SCAN+rVV10 is usually too narrow, so it needn't be nearer the real one than the gap without."], "structure": {"cell": {"a": 7.015, "b": 12.144, "c": 7.932, "beta": 107.16}, "sites": [["Rb", "2a", 0, 0, 0], ["Rb", "4g", 0, 0.3275, 0], ["Bi", "4h", 0, 0.1661, 0.5], ["Sc", "2d", 0, 0.5, 0.5], ["S", "4i", 0.253, 0, 0.6967], ["S", "8j", 0.2211, 0.3436, 0.6942]], "relaxed_in": "r²SCAN+rVV10", "starting_structure": "a calculated one from the Alexandria database"}, "values": {"electron_mass_mₑ": 0.61, "electron_masses_by_direction_mₑ": {"along a": 0.4, "along b": 0.43, "normal to the ab plane": 8.1}, "electron_density_of_states_mass_mₑ": 0.97, "effective_density_of_conduction_states_at_300_K_per_cm3": 2.4e+19, "conduction_bottom_at": "zone-boundary point k = (0, 0, 0.5)", "distance_to_the_next_conduction_band_eV": 0.62, "hole_mass_mₑ": 0.85, "hole_masses_by_direction_mₑ": {"along b": 0.55, "along a": 0.6, "normal to the ab plane": 14}, "hole_density_of_states_mass_mₑ": 4.1, "effective_density_of_valence_states_at_300_K_per_cm3": 2.1e+20, "valence_top_at": "zone-boundary point k = (0, 1, 0.5)", "distance_to_the_next_valence_band_eV": 0.36}, "ground_state": {"method": "r²SCAN+rVV10", "program": "dft", "energy_above_hull_meV_per_atom": 4, "magnetic_order": "none"}, "run_times": {"this_property": ["r²SCAN+rVV10 single point with band energies, 6 runs (12 atoms, 30 k-points): from 9 s (bands at 55 k-points) to 34 s (bands at 264 k-points) on 16 vCPUs (Intel Xeon), summing to 2.1 min.", "BoltzTraP2, band interpolation and Boltzmann transport (12 atoms, 3 bands, 686 irreducible k-points): 27 s on 4 vCPUs (AMD EPYC).", "Together these used 36 vCPU-minutes."]}}